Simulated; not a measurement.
{"formula": "As2O3", "space_group": "P2_1/c", "property": "vacancy", "of": {"defect": "O vacancy", "site": ["O", "4e", 0.1408, 0.2176, 0.5678], "charge": 0}, "method": {"name": "r²SCAN+rVV10 supercell, relaxed in a fixed cell", "program": "dft", "known_error": "In 25 pure metals the vacancy's energy was 0.3 eV from the measured one on average and up to 1.1 eV off, and O's in twelve oxides 0.8 eV and up to 1.9; no alloy or metallic compound was checked, and of magnetic compounds only two oxides, whose O vacancies were 0.3 and 0.9 eV too high."}, "notes": ["It is in a supercell of 80 atoms that repeats every 10.1 Å.", "In the compound the chemical potential of O is at most its element's, and wherever it is lower, the vacancy costs less by as much.", "Only the neutral defect was calculated, though in a crystal with a gap a charged one may cost less.", "An element's sites are numbered in the order in which the structure lists them.", "The remaining notes are on the crystal's structure and ground state.", "The gap in r²SCAN+rVV10 is typically 20 to 30% too narrow, by our tests."], "values": {"formation_energy_with_its_atom_put_in_its_element_eV": 3.12, "the_same_with_no_atom_moved_eV": 3.82, "element_as": "O₂ molecules", "change_of_net_moment_muB": 0.0}, "structure": {"cell": {"a": 4.525, "b": 12.844, "c": 6.68, "beta": 127.92}, "sites": [["As", "4e", 0.1551, 0.1481, 0.1493], ["As", "4e", 0.2852, 0.099, 0.7413], ["O", "4e", -0.0006, 0.5997, 0.6564], ["O", "4e", 0.1408, 0.2176, 0.5678], ["O", "4e", 0.3129, 0.6399, 0.4491]], "relaxed_in": "r²SCAN+rVV10", "starting_structure": "a measured one from the Crystallography Open Database"}, "ground_state": {"method": "r²SCAN+rVV10", "program": "dft", "energy_above_hull_meV_per_atom": 0, "magnetic_order": "none"}, "notes_on_the_results": {"notes": ["Of the sites that DFT relaxed, the cheapest is O2.", "Relaxing moves the nearest atoms: 2 As by 0.11 to 0.47 Å inwards. The distances that shorten by 0.4 Å or more, to under 3.6 Å, are 1 As–As from 3.29 to 2.61 Å, 1 As–O from 3.99 to 3.35 Å, 1 As–O from 4.41 to 3.49 Å and 2 O–O from 3.69 to 3.26 Å.", "The crystal's gap in r²SCAN+rVV10 is 4.20 eV, and the vacancy leaves 2.0 electrons in it, about 1.2 eV above the valence band.", "A learned potential (PET-OMat) gave DFT its first guesses, and found no other low minimum by pushing the atoms around this vacancy. From the undistorted crystal, DFT reached the same energy. Also relaxed: O3, 0.14 eV higher (its largest move is As's 0.38 Å, its shortest new contact is As–As at 2.61 Å and its highest filled level lies about 1.0 eV above the valence band); O1, 0.19 eV higher (its largest move is As's 0.45 Å, its shortest new contact is As–As at 2.61 Å and its highest filled level lies about 1.0 eV above the valence band)."]}, "run_times": {"this_property": ["The learned potential PET-OMat, relaxations of a supercell with a vacancy (79 atoms, 3 defect positions): 4.3 min on 16 vCPUs (AMD EPYC).", "r²SCAN+rVV10 relaxation in a fixed cell, 7 runs (6 k-points): from 40 s (79 atoms, 5 steps) to 98 s (79 atoms, 10 steps) on 16 vCPUs (Intel Xeon), summing to 7.8 min.", "r²SCAN+rVV10 single point, 18 runs: from 17 s (79 atoms, 6 k-points) to 90 s (79 atoms, 16 k-points) on 16 vCPUs (Intel Xeon), summing to 14 min.", "r²SCAN+rVV10 single point (20 atoms, 24 k-points): 15 s on 4 vCPUs (Intel Xeon).", "Together these used 7.1 vCPU-hours.", "Its runs, timed or not, include those on the perfect crystal, but not any shared ones behind its element's energy."]}}